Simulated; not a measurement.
{"formula": "Sr3In2Sn3", "space_group": "Cmcm", "property": "orbital make-up of the electronic states", "method": {"name": "r²SCAN, with Löwdin's projections of the states", "program": "our DFT code", "known_error": "In our tests on 61 crystals, our DFT code and VASP agreed within 0.05 eV on a centre and 1 point on a share nine times in ten, but another choice of orbitals often changes a share by 10 to 60% of itself, and typically moves a centre by 0.1 eV, or by 0.3 for an early metal's d and 0.7 for a metal's p."}, "notes": ["Our DFT code projects the states on free atoms' orbitals, made orthogonal by Löwdin's method, and our own script averages over energy, so counts and shares are approximate.", "A shell's centre is the mean energy of the middle 80% of its filled states, over all its element's atoms, and its marks are the means around their 10% and 90% points. Its count includes its share of the bonds, so a formally empty shell has one too.", "Energies are from the Fermi level, and states are counted down to −17 eV. A shell may have gaps between its marks, so its centre is a mean and needn't be a level. Weight in a distant band can pull a mark far out, and the centre too.", "Densities of states are of both spins, and are converged to about 5%, except beside narrow peaks and in dips. Those at the Fermi level are averaged over about 0.1 eV, so beside a steep edge they take in its tail.", "The rest of the states lies in shells that aren't named, such as most elements' outer s, or in no orbital, as between the atoms. Most metals' empty p shells aren't projected on, so their neighbours' counts and shares take in part of that weight.", "The empty d shell of Sr is projected on for the shares, and not for the counts.", "The d shell of Sr is wide enough to take in part of the neighbours' states, so its weight at the Fermi level can be too high.", "These states are calculated without spin–orbit coupling, which would split In 5p and Sn 5p."], "values": {"filled_shells": {"In 5s": {"electrons_per_atom": 1.3, "centre_eV": -6.0, "lower_mark_eV": -9.0, "upper_mark_eV": -2.7}, "In 5p": {"electrons_per_atom": 2.3, "centre_eV": -3.19, "lower_mark_eV": -7.9, "upper_mark_eV": -0.9}, "Sn 5s": {"electrons_per_atom": 1.5, "centre_eV": -7.24, "lower_mark_eV": -9.0, "upper_mark_eV": -3.1}, "Sn 5p": {"electrons_per_atom": 3.3, "centre_eV": -2.25, "lower_mark_eV": -5.2, "upper_mark_eV": -0.6}}, "states_at_the_fermi_level_per_eV_per_atom": 0.27, "mean_states_per_eV_per_atom_in_ranges_from_the_fermi_level": {"−1.5 to 0 eV": 0.41, "−0.3 to 0 eV": 0.31, "0 to 0.3 eV": 0.37, "0 to 1.5 eV": 0.54}, "shares_at_the_fermi_level_percent": {"Sn 5p": 34, "Sr 4d": 34, "In 5p": 15, "In 5s": 5, "Sn 5s": 5, "the rest": 8}, "states_at_the_fermi_level_per_eV_per_atom_of_its_element": {"Sr 4d": 0.24, "In 5s": 0.05, "In 5p": 0.16, "Sn 5s": 0.032, "Sn 5p": 0.24}}, "structure": {"cell": {"a": 4.883, "b": 12.62, "c": 16.504}, "sites": [["Sr", "4c", 0, 0.1621, 0.25], ["Sr", "8f", 0, 0.4343, 0.1104], ["In", "8f", 0, 0.2599, 0.5985], ["Sn", "4c", 0, 0.8727, 0.25], ["Sn", "8f", 0, 0.1213, 0.0487]], "relaxed_in": "r²SCAN", "starting_structure": "a calculated one from the Alexandria database"}, "ground_state": {"method": "r²SCAN", "program": "our DFT code", "energy_above_hull_meV_per_atom": 56, "magnetic_order": "none"}, "notes_on_the_results": {"notes": ["Within 1.5 eV of the Fermi level the density of states, per eV and atom and averaged over about 0.1 eV, is highest (0.72) at +0.40 eV. Within 1.5 eV of the Fermi level it is lowest (0.26) at +0.05 eV."]}, "run_times": {"this_property": ["Our DFT code, r²SCAN single point with density of states, 2 runs (16 atoms, 192 k-points, 900-point k-mesh for the density of states): 96 s to 2.3 min each on 16 vCPUs.", "Of these, the runs added for the analysis of the shells (methods run: r²SCAN) used 26 vCPU-minutes.", "Of these, the runs added for the analysis of the Fermi level (methods run: r²SCAN) used 36 vCPU-minutes.", "A calculation may also rest on runs that weren't added for it."]}}